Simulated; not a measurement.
{"formula": "Ba2V2O7", "space_group": "P-1", "property": "refractive index and optical absorption", "method": {"name": "r²SCAN by independent particles, moved to HSE06's gap, without excitons, local fields, phonons or spin–orbit coupling", "program": "dft", "known_error": "In our tests on 54 crystals with direct gaps over 1.2 eV, it missed the refractive index measured below the gap by 3% on average, while Abbe numbers were about a quarter too high, and absorption near the edge was often only half the measured."}, "notes": ["The onsets share the error of HSE06's gap. In our tests on 35 oxides of early transition metals to which it gave over 4 eV, HSE06's gap was always wider than the measured one, mostly an edge of absorption, by 1.0 eV on average.", "Coordinates of k are in the reciprocal axes of the conventional cell.", "The remaining notes are on the crystal's structure and ground state.", "In our tests on thirteen oxides of pentavalent V, the gap in r²SCAN was from 13% narrower than the measured one to 30% wider, and more often wider."], "caution": "The crystal's structure or ground state is in some doubt; see the notes after the results.", "values": {"refractive_index_at_long_wavelengths": 1.92, "electronic_permittivity": 3.68, "refractive_index_at_589_nm": 1.96, "refractive_index_at_589_nm_by_polarisation": {"at 41° from c": 1.93, "at 42° from b": 1.96, "at 49° from c": 1.99}, "birefringence_at_long_wavelengths": 0.05, "birefringence_at_589_nm": 0.055, "abbe_number": 31, "onset_of_direct_absorption_at_1_per_μm_eV": 5.2, "onset_above_band_gap_eV": 0.05, "onset_of_direct_absorption_at_10_per_μm_eV": 5.31, "direct_absorption_at_589_nm_per_μm": 0, "efficiency_of_an_ideal_solar_cell_0.5_μm_thick_by_direct_absorption_percent": 0.0}, "structure": {"cell": {"a": 7.337, "b": 7.343, "c": 13.572, "alpha": 80.78, "beta": 87.63, "gamma": 89.58}, "sites": [["Ba", "2i", 0.0863, 0.3308, 0.1576], ["Ba", "2i", 0.229, 0.741, 0.345], ["Ba", "2i", 0.3303, 0.2845, 0.8582], ["Ba", "2i", 0.3604, 0.8704, 0.6416], ["V", "2i", 0.1575, 0.8092, 0.0842], ["V", "2i", 0.172, 0.1962, 0.4134], ["V", "2i", 0.23, 0.4011, 0.6036], ["V", "2i", 0.433, 0.8026, 0.8942], ["O", "2i", 0.0049, 0.3233, 0.9541], ["O", "2i", 0.0078, 0.1196, 0.3478], ["O", "2i", 0.0563, 0.9517, 0.1535], ["O", "2i", 0.0911, 0.2853, 0.5249], ["O", "2i", 0.0935, 0.4419, 0.701], ["O", "2i", 0.2912, 0.6626, 0.1586], ["O", "2i", 0.2951, 0.3526, 0.3358], ["O", "2i", 0.2977, 0.9228, 0.9782], ["O", "2i", 0.2992, 0.6676, 0.8361], ["O", "2i", 0.3147, 0.0165, 0.4473], ["O", "2i", 0.3127, 0.598, 0.5393], ["O", "2i", 0.3975, 0.2603, 0.6536], ["O", "2i", 0.3973, 0.3173, 0.0477], ["O", "2i", 0.4803, 0.0331, 0.1957]], "relaxed_in": "r²SCAN", "starting_structure": "a calculated one from the Materials Project"}, "ground_state": {"method": "r²SCAN", "program": "dft", "energy_above_hull_meV_per_atom": 0, "magnetic_order": "none"}, "notes_on_the_results": {"notes": ["Every transition is moved up by 1.23 eV, which makes the least direct gap 5.18 eV, as in HSE06. The band gap in HSE06 is 5.15 eV, and without phonons nothing is absorbed between the two.", "The transition across r²SCAN's least direct gap, at the zone-boundary point k = (0.5, 0, 0.5), is weak: its Kane energy 2|p|²/m is 0.03 eV, as a mean over polarisations. The first transition at that point whose mean Kane energy is 1 eV or more lies 0.69 eV higher.", "The polarisations' onsets lie close together: their spread, from where one reaches 1 per μm to where all do, is 0.03 eV.", "Up to 12 eV, the mean ε₂, smoothed, has peaks of 4.6 at 6.0 eV, 5.2 at 9.2 eV and 4.0 at 10.1 eV.", "The remaining notes are on the crystal's structure and ground state.", "Learned potentials relaxed some other structures of this formula and put them higher, and DFT didn't calculate them, so one may still be lower."]}, "run_times": {"this_property": ["HSE06 single point with band energies (44 atoms, 8 k-points, bands at 4 k-points): 3.1 min on 32 vCPUs (AMD EPYC).", "r²SCAN single point with independent-particle optics, 2 runs (44 atoms, 24 k-points): 47 s (1 k-point for the optics, 161 empty bands) and 14 min (226 empty bands) on 16 vCPUs (AMD EPYC).", "Together these used 5.7 vCPU-hours."]}}